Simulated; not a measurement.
{"formula": "Mn3IrN", "space_group": "Pm-3m", "property": "orbital make-up of the electronic states", "method": {"name": "r²SCAN, with Löwdin's projections of the states", "program": "our DFT code", "known_error": "In our tests on 61 crystals, our DFT code and VASP agreed within 0.05 eV on a centre and 1 point on a share nine times in ten, but another choice of orbitals often changes a share by 10 to 60% of itself, and typically moves a centre by 0.1 eV, or by 0.3 for an early metal's d and 0.7 for a metal's p."}, "notes": ["Our DFT code projects the states on free atoms' orbitals, made orthogonal by Löwdin's method, and our own script averages over energy, so counts and shares are approximate.", "A shell's centre is the mean energy of the middle 80% of its filled states, over all its element's atoms, and its marks are the means around their 10% and 90% points. Its count includes its share of the bonds, so a formally empty shell has one too.", "What a shell has below the lowest energy that is counted, as in the 2s bands of N, O and F, is left out, so its count can be short.", "Energies are from the Fermi level, and states are counted down to −12 eV. A shell may have gaps between its marks, so its centre is a mean and needn't be a level. Weight in a distant band can pull a mark far out, and the centre too.", "Densities of states are of both spins, and are converged to about 5%, except beside narrow peaks and in dips. Those at the Fermi level are averaged over about 0.1 eV, so beside a steep edge they take in its tail.", "The rest of the states lies in shells that aren't named, such as most elements' outer s, or in no orbital, as between the atoms. Most metals' empty p shells aren't projected on, so their neighbours' counts and shares take in part of that weight.", "These states are calculated without spin–orbit coupling, which would split Ir 5d.", "The remaining notes are on the crystal's structure and ground state.", "r²SCAN can give a metal moments that are too large, or that the real one lacks, and can choose the wrong order.", "r²SCAN's large moments on Mn made several metals' volumes over 5% too large in our tests."], "caution": "The crystal's structure or ground state is in some doubt; see the notes after the results.", "structure": {"cell": {"a": 3.93}, "sites": [["Mn", "3c", 0, 0.5, 0.5], ["Ir", "1a", 0, 0, 0], ["N", "1b", 0.5, 0.5, 0.5]], "relaxed_in": "r²SCAN", "starting_structure": "a measured one from the Crystallography Open Database"}, "values": {"filled_shells": {"Mn 3d": {"electrons_per_atom": 5.5, "centre_eV": -3.12, "lower_mark_eV": -5.8, "upper_mark_eV": -1.2}, "Ir 5d": {"electrons_per_atom": 8.2, "centre_eV": -2.53, "lower_mark_eV": -4.4, "upper_mark_eV": -0.9}, "N 2p": {"electrons_per_atom": 4.4, "centre_eV": -6.27, "lower_mark_eV": -7.9, "upper_mark_eV": -2.5}}, "states_at_the_fermi_level_per_eV_per_atom": 0.31, "mean_states_per_eV_per_atom_in_ranges_from_the_fermi_level": {"−1.5 to 0 eV": 0.69, "−0.3 to 0 eV": 0.36, "0 to 0.3 eV": 0.28, "0 to 1.5 eV": 0.6}, "shares_at_the_fermi_level_percent": {"Mn 3d": 57, "Ir 5d": 22, "N 2p": 5, "the rest": 16}, "states_at_the_fermi_level_per_eV_per_atom_of_its_element": {"Mn 3d": 0.3, "Ir 5d": 0.34, "N 2p": 0.073}}, "ground_state": {"method": "r²SCAN", "program": "our DFT code", "energy_above_hull_meV_per_atom": 2, "magnetic_order": "antiferromagnetic"}, "notes_on_the_results": {"notes": ["Within 1.5 eV of the Fermi level the density of states, per eV and atom and averaged over about 0.1 eV, is highest (1.53) at the lower end of that range. Within 1.5 eV of the Fermi level it is lowest (0.27) at +0.15 eV.", "The remaining notes are on the crystal's structure and ground state.", "In its magnetic order, a distortion strains the crystal by up to 1.2% and shifts atoms by up to 0.05 Å, which is averaged out in the structure that is given."]}, "run_times": {"this_property": ["Our DFT code, r²SCAN single point with density of states (10 atoms, 405 k-points, 2,601-point k-mesh for the density of states, spin-polarised): 37 s on 16 vCPUs (AMD EPYC)."]}}